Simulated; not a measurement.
{"material": "amorphous In₄₂Sn₂₇Ge₁₈Si₁₃ oxide", "nominal_atomic_percent": {"Ge": 6.45, "In": 15.05, "O": 64.16, "Si": 4.66, "Sn": 9.68}, "how_its_cells_were_made": "The learned potential PET-MAD-S 1.6 cooled 6 melts of about 101 atoms (starting temperature 3300 to 3700 K) at 73 to 82 K/ps, with its pressure corrected to DFT's, to 45% of their starting temperature, and then to 300 K in a few ps. VASP, in r²SCAN+rVV10 without spin, then relaxed each glass's atoms and volume at 0 K. Springs kept the hot anions from pairing. So fast a quench leaves more disorder than a real glass has, and the composition may really crystallise or unmix.", "cell": "Number 6 of 6. One cell's values scatter about the glass's.", "atoms_in_the_cell": {"Ge": 7, "In": 16, "O": 66, "Si": 4, "Sn": 10}, "structure": {"method": "A learned potential's quench, last relaxed in r²SCAN+rVV10 by our DFT code.", "cubic_cell_side_angstrom": 10.987, "positions_angstrom": {"Ge": [[8.21, 5.55, 0.89], [3.39, 7.79, 7.32], [5.39, 9.7, 9.12], [1.27, 0.9, 7.73], [7.43, 8.41, 4.11], [1.96, 0.7, 1.68], [9.27, 5.4, 8.91]], "In": [[9.99, 10.98, 4.79], [2.36, 9.69, 9.98], [3.57, 6.95, 3.22], [8.11, 2.7, 10.15], [2.12, 9.86, 5.23], [8.31, 8.68, 7.52], [2.33, 6.19, 10.86], [6.7, 3.88, 7.52], [3.39, 4.39, 8.11], [9.94, 10.96, 10.03], [6.18, 6.57, 9.38], [5.08, 1.19, 6.27], [10.21, 7.56, 4.74], [0.88, 8.58, 2.12], [4.51, 1.5, 9.36], [0.62, 7.27, 8.06]], "O": [[8.7, 0.96, 3.4], [1.59, 10.15, 0.91], [5.3, 2.84, 1.86], [2.97, 0.94, 7.91], [1.93, 8.71, 6.97], [6.44, 1.37, 10.44], [10.12, 7.97, 6.74], [2.67, 5.86, 4.76], [8.23, 6.81, 4.0], [8.79, 3.78, 8.18], [7.98, 6.41, 8.29], [6.53, 9.67, 10.52], [5.41, 6.1, 4.01], [8.05, 2.69, 1.34], [8.78, 1.17, 8.73], [10.36, 2.06, 10.93], [5.28, 5.61, 7.59], [10.22, 8.61, 0.82], [7.3, 5.06, 5.87], [1.52, 7.84, 9.84], [0.41, 6.77, 3.26], [5.96, 8.81, 3.3], [0.55, 2.45, 8.34], [6.95, 3.52, 3.82], [0.46, 0.96, 2.58], [10.2, 6.76, 9.77], [1.8, 3.83, 6.34], [4.16, 10.61, 10.24], [3.17, 9.0, 3.49], [6.2, 0.1, 1.79], [5.86, 0.92, 4.26], [0.81, 0.36, 6.11], [7.06, 8.2, 5.84], [4.46, 6.0, 10.36], [2.17, 1.73, 0.28], [0.91, 4.6, 0.92], [1.76, 4.67, 9.48], [3.96, 10.7, 5.38], [9.71, 2.04, 6.21], [3.34, 0.7, 2.7], [3.96, 8.56, 8.81], [0.73, 10.73, 9.01], [9.26, 5.44, 2.25], [0.42, 9.41, 4.11], [3.93, 5.09, 1.93], [8.54, 0.17, 0.56], [7.14, 1.94, 6.73], [2.46, 7.38, 1.5], [9.06, 4.63, 10.58], [10.18, 5.01, 5.21], [9.17, 9.09, 9.44], [6.39, 8.39, 8.36], [10.74, 5.33, 7.87], [4.8, 2.87, 7.55], [5.62, 0.08, 8.04], [6.59, 5.24, 1.36], [9.97, 3.34, 3.28], [2.58, 6.29, 7.71], [8.73, 10.68, 6.57], [3.86, 3.31, 10.06], [4.0, 3.55, 4.87], [1.66, 3.7, 3.65], [8.04, 7.16, 0.11], [8.92, 9.26, 4.06], [6.53, 4.19, 9.75], [4.41, 7.84, 5.95]], "Si": [[9.43, 7.95, 10.6], [2.51, 4.27, 4.9], [6.91, 0.04, 0.31], [8.54, 1.23, 7.11]], "Sn": [[8.47, 4.76, 4.16], [5.07, 4.22, 3.33], [0.28, 4.83, 2.79], [5.91, 6.53, 5.91], [10.74, 3.69, 6.75], [4.69, 10.41, 3.48], [1.06, 3.14, 10.48], [6.87, 1.76, 2.76], [9.77, 1.83, 1.95], [5.09, 4.28, 0.33]]}}, "density": {"method": "The volume that VASP's r²SCAN+rVV10 gave after the learned potential's quench.", "known_error": "It was 4% from the measured density (root mean square) in 45 oxide glasses and dense films.", "g_per_cm3": 5.89}, "thermal_conductivity": {"method": "Calculated by the harmonic theory of Allen and Feldman, in r²SCAN+rVV10 without spin, by our plane-wave PAW DFT code. That relaxed the cell's atoms again at its volume, to 0.003 eV/Å, and found its force constants by perturbation theory, at 500 eV and Γ. They were interpolated to 4×4×4 wavevectors, with the long-ranged forces of the Born charges. A mode's diffusivity sums its couplings to the others by the heat flux, and we gave that sum's delta function a Gaussian's standard deviation of 1.1 meV, which is four spacings of the lower half of the modes. The modes have Bose–Einstein statistics, and the structure is frozen at every temperature. Anharmonicity, the long free paths of sound waves, any electrons' heat and a film's interfaces are left out.", "known_error": "It usually reads low, and it failed its check on films. For about 55 bulk oxide glasses at room temperature, it gave a median 0.8 of the measured value, and 0.65 to 1.1 for eight in ten. About a quarter of those were measured as diffusivities, which we multiplied by our own heat capacities. For 19 oxide and nitride films the median was 0.8 too, but that range was 0.5 to 1.6, and it predicted the changes between one laboratory's films no better than assuming none. In–Zn and In–Ga–Zn oxides read 0.45 to 0.75, and no oxide of Hf or Zr could be checked. Other temperatures are nearly unchecked, and the cold values can be much lower still, as Si₃N₄'s was at 100 K.", "at_300_k_w_per_m_k": 0.693, "along_x_y_and_z_at_300_k_w_per_m_k": [0.743, 0.688, 0.648], "by_temperature_w_per_m_k": {"100 K": 0.407, "150 K": 0.524, "200 K": 0.602, "250 K": 0.655, "300 K": 0.693, "400 K": 0.739, "500 K": 0.765, "600 K": 0.78}}, "dielectric_response": {"method": "Perturbation theory in r²SCAN+rVV10 by our DFT code, on a shifted 2×2×2 mesh, with the ions' part from the harmonic modes at Γ. One soft mode can dominate that part in a cell.", "known_error": "These weren't themselves checked against measurements. In 356 oxide cells both constants were a median 2% above those of a method in VASP, whose static constant erred by about 25% against measured oxides. That one was 1.6 to 1.8 times too high for five of nine films with much La or Zr, and only 0.4 to 0.6 of the four highest measured constants, those of Nb₂O₅, SrTa₂O₆, LaLuO₃ and a bismuth borate.", "electronic_dielectric_constant": 3.88, "static_dielectric_constant": 13.8, "mean_born_charges_e": {"Ge": 3.41, "In": 3.36, "O": -1.98, "Si": 3.29, "Sn": 4.0}}, "run_times": ["r²SCAN+rVV10 relaxation, perturbation theory with a field and Allen–Feldman sums in our DFT code (103 atoms): 613 s on 16 vCPUs (AMD EPYC)."]}